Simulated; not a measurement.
{"film": "amorphous In–Ga–Zn oxide (In:Ga:Zn = 1:2:1)", "defect": "an oxygen vacancy", "method": "Plane-wave PAW DFT in VASP 6.6.1, with the potentials In_d, Ga_d_GW, Zn, O and H, at 450 eV, in a periodic amorphous cell of about 72 metal atoms, made self-consistent at the one k-point (¼, ¼, ¼). Each run begins with a rough one in PBEsol, which in a charged cell gives a BRMIX warning, as it starts from neutral atoms. Every run is a single point at a structure that r²SCAN relaxed in our DFT code, in a cell that a learned potential had quenched. A defect's structure is a minimum from a search about one site. It needn't be the lowest there, nor its charge the stable one. The cell has one defect for about 100 O, and a uniform background cancels any charge. Its O are matched to the perfect film's by the least movement, which also names any vacant site, and a distance from the defect is from the nearest of that site and its H. The O K edge is the absorption of X-rays by one O's 1s electron, in the dipole approximation, as the mean of three polarisations. The cell is made self-consistent, without spin, with a whole 1s electron or half of one taken from that O and from the cell, in the meta-GGA r²SCAN or LAK. With that density held, the empty levels are found at four special k-points. A line's energy is its level, plus the cost in total energy of the whole hole in the same functional, plus one constant for each method, which puts crystalline ZnO's highest peak at 537.6 eV, the median of seven published spectra, which span 1.1 eV. Lines are Gaussians, 1 eV wide at half height, and there are no vibrations or excitations of a second electron. Everything is for 528 to 548 eV. The edge is where the cross-section first reaches 0.25 Mb, the mean energy is weighted by it, and a peak is a maximum that stands out by 3% of the highest. An initial-state shift is the depth of r²SCAN's 1s level with no hole, less the mean in the perfect cell. For that, the levels of the half of the atoms that lie furthest from the defect are aligned with the perfect cell's. The O is the hydroxyl's, or at a vacancy the one within 4 Å whose level the vacancy changes most, up or down. It's compared with the O at the same site of the perfect film. A film's spectrum would be the mean over all its O. In, Ga and Zn count as bonded to O within 2.65, 2.35 and 2.5 Å, and to H within 2.45, 2.2 and 2.25, and H to O within 1.3.", "film's_making": "The film is modelled by 8 cubic, periodic and stoichiometric cells of 171 atoms, with no surface and no hydrogen of their own. A learned potential cooled each from a melt, at 10 K/ps from 1,900 to 700 K, at no pressure. r²SCAN relaxed the cells to zero pressure, though a cube keeps a shear stress of about 1 GPa, and aged them: it put a vacancy (neutral, and +2) or a proton at each O, or a hydride beside each metal atom, relaxed, undid that and relaxed again, and kept any form that was over 0.04 eV lower with no O–O or metal–metal bond. A wider search can still find lower ones. A sputtered or ALD film isn't made so, and its structure may differ.", "known_errors": "At three sites in r²SCAN with a whole hole, a 3×3×3 mesh in place of the four k-points changed the cross-section by 1% on average, and moved the edge and peaks by at most 0.1 eV, though a faint peak can come or go. No larger cell was tried, and no second code has repeated a spectrum.", "lab_check": "Six measured peaks of crystalline β-Ga₂O₃, In₂O₃ and Mg(OH)₂ were compared with our nearest ones. On the scale that we had fixed beforehand, from the highest peaks of ZnO and MgO, r²SCAN's with a whole hole were 1.0 eV off on average, or 30% of the peaks' spacing, which misses our bar of 15%. That matched different peaks of MgO, so after seeing the spectra we set the scale here on ZnO alone. On it the miss is 0.5 eV (15%) with a whole hole in either functional, which is no fresh test. Half a hole does as well on the oxides, but gives no separate first peak in the hydroxide. The heights weren't checked, and we found no measured spectrum of a film like these or of a defect.", "series": "O K edges: oxygen vacancies in amorphous In–Ga–Zn oxide (In:Ga:Zn = 1:2:1)", "cell": {"name": "cell 4, site 139", "atoms_with_no_defect": "In18 Ga36 Zn18 O99", "side_Å": 12.97, "film's_density_g/cm³": 5.66}, "charge": "0", "metals_about_the_vacant_site_in_the_perfect_film": "Ga3", "atoms_within_4_Å_of_the_defect_or_described_below,_by_their_numbers_in_this_cell,_xyz_in_Å": "the vacant site: 0.00 0.00 0.00; Ga 29: -0.46 -0.76 1.26; Ga 45: 0.89 1.26 0.61; O 152: 0.70 0.39 -2.28; Ga 30: -1.11 0.11 -2.37; O 94: 0.22 2.57 -0.65; O 146: -1.04 -2.56 0.51; O 76: -2.29 1.01 -1.33; O 164: -2.42 -0.44 1.57; O 109: 2.75 0.90 0.47; O 102: 0.48 -1.41 2.76; O 134: -0.95 1.00 3.00; O 129: -1.24 -1.70 -2.62; Ga 42: 1.00 2.25 -2.30; Zn 57: -3.28 0.82 0.23; O 108: 1.05 2.63 1.89; Zn 71: 2.14 -0.82 -2.68; In 10: -1.46 -3.35 -1.39; Ga 25: -0.52 2.79 2.82", "O": "atom 152", "is": "the most changed O within 4 Å", "neighbours_(and_how_many_O_each_metal_has)": "Ga at 1.83 Å (4 O), Ga at 1.89 Å (4 O), Zn at 1.92 Å (4 O)", "from_the_defect_Å": 2.41, "in_the_perfect_film": "Ga at 1.85 Å (5 O), Ga at 1.86 Å (4 O), Zn at 1.90 Å (4 O)", "moved_from_there_Å": 0.34, "initial-state_shift_in_r²SCAN_eV": 0.24, "of_which_the_change_from_the_perfect_film_eV": 0.39, "absorption_in_the_perfect_film": {"cross-section_in_Mb_at_every_0.5_eV_from_528_eV": {"r²SCAN, whole hole": "0.00 0.00 0.00 0.00 0.00 0.00 0.01 0.03 0.07 0.16 0.34 0.57 0.77 0.98 1.13 1.12 1.05 0.91 0.79 0.80 0.81 0.71 0.57 0.55 0.64 0.70 0.66 0.54 0.45 0.43 0.44 0.44 0.44 0.42 0.40 0.41 0.42 0.41 0.40 0.38 0.36", "r²SCAN, half a hole": "0.00 0.00 0.00 0.00 0.00 0.01 0.02 0.05 0.09 0.18 0.29 0.40 0.54 0.70 0.92 1.19 1.22 1.00 0.95 0.99 1.01 0.86 0.67 0.67 0.81 0.91 0.87 0.73 0.61 0.57 0.56 0.55 0.54 0.50 0.49 0.51 0.51 0.49 0.47 0.43 0.39", "LAK, whole hole": "0.00 0.00 0.00 0.00 0.00 0.00 0.01 0.04 0.09 0.20 0.38 0.58 0.74 0.93 1.09 1.12 1.03 0.84 0.72 0.75 0.79 0.70 0.55 0.54 0.63 0.68 0.62 0.51 0.44 0.43 0.44 0.43 0.41 0.40 0.39 0.40 0.41 0.39 0.38 0.37 0.34"}, "peaks_in_eV_(and_Mb)": {"r²SCAN, whole hole": "535.2 (1.14), 540.5 (0.71)", "r²SCAN, half a hole": "535.8 (1.25), 537.9 (1.02), 540.6 (0.91)", "LAK, whole hole": "535.3 (1.12), 537.9 (0.79), 540.5 (0.68)"}, "edge_eV": {"r²SCAN, whole hole": 532.78, "r²SCAN, half a hole": 532.81, "LAK, whole hole": 532.65}, "mean_energy_eV": {"r²SCAN, whole hole": 539.11, "r²SCAN, half a hole": 539.55, "LAK, whole hole": 539.06}}, "absorption_with_the_defect": {"cross-section_in_Mb_at_every_0.5_eV_from_528_eV": {"r²SCAN, whole hole": "0.00 0.00 0.00 0.00 0.00 0.00 0.00 0.02 0.06 0.14 0.31 0.57 0.81 1.01 1.17 1.23 1.32 1.18 0.82 0.68 0.69 0.68 0.63 0.61 0.58 0.53 0.46 0.40 0.36 0.34 0.36 0.38 0.36 0.34 0.34 0.35 0.37 0.40 0.44 0.46 0.42", "r²SCAN, half a hole": "0.00 0.00 0.00 0.00 0.00 0.00 0.02 0.04 0.08 0.15 0.26 0.42 0.60 0.78 0.90 1.12 1.44 1.41 1.09 1.01 0.98 0.87 0.76 0.76 0.82 0.78 0.64 0.52 0.46 0.45 0.48 0.47 0.42 0.40 0.39 0.40 0.43 0.49 0.51 0.49 0.46", "LAK, whole hole": "0.00 0.00 0.00 0.00 0.00 0.00 0.01 0.03 0.08 0.18 0.38 0.61 0.81 0.99 1.13 1.20 1.30 1.09 0.74 0.63 0.65 0.67 0.63 0.60 0.56 0.50 0.43 0.37 0.34 0.33 0.36 0.39 0.36 0.34 0.34 0.35 0.37 0.39 0.42 0.42 0.40"}, "peaks_in_eV_(and_Mb)": {"r²SCAN, whole hole": "536.1 (1.32), 543.5 (0.38)", "r²SCAN, half a hole": "536.2 (1.49), 540.1 (0.83), 546.9 (0.51)", "LAK, whole hole": "536.0 (1.30), 538.4 (0.67), 543.5 (0.39)"}, "edge_eV": {"r²SCAN, whole hole": 532.85, "r²SCAN, half a hole": 532.95, "LAK, whole hole": 532.71}, "mean_energy_eV": {"r²SCAN, whole hole": 538.87, "r²SCAN, half a hole": 539.26, "LAK, whole hole": 538.81}}, "change_from_the_perfect_film_eV": {"edge": {"r²SCAN, whole hole": 0.07, "r²SCAN, half a hole": 0.14, "LAK, whole hole": 0.07}, "mean energy": {"r²SCAN, whole hole": -0.24, "r²SCAN, half a hole": -0.29, "LAK, whole hole": -0.25}}, "run_times": ["r²SCAN ground state, with core levels and field gradients, in VASP, 2 runs (170 to 171 atoms): 1,108 to 1,137 s each on 16 vCPUs (AMD EPYC, Intel Xeon).", "r²SCAN single point with a core hole, and its absorption at that density, in VASP, 2 runs (170 to 171 atoms): 2,419 to 2,435 s each on 16 vCPUs (AMD EPYC).", "r²SCAN single point with half a core hole, and its absorption at that density, in VASP, 2 runs (170 to 171 atoms): 1,959 to 2,531 s each on 16 vCPUs (AMD EPYC, Intel Xeon).", "LAK single point with a core hole, and its absorption at that density, in VASP, 2 runs (170 to 171 atoms): 1,994 to 2,982 s each on 16 vCPUs (Intel Xeon).", "LAK ground state, with core levels and field gradients, in VASP, 2 runs (170 to 171 atoms): 567 to 1,068 s each on 16 vCPUs (AMD EPYC, Intel Xeon)."]}